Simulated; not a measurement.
{"reaction": "SiH3Et → SiH3 + Et", "what": "Loss of Et from ethylsilane as a radical, in the gas", "ligands": {"Et": "ethyl"}, "about": "Each species is calculated as one uncharged molecule in vacuum, in its lowest form found, whatever its form in a real solid, liquid or vapour. Molecules are chosen to fill series, and some have never been made.", "series": ["Loss of Et from MH3Et as a radical, in the gas", "Loss of X from SiH3X as a radical, in the gas", "Loss of Et from SiEtZ3 as a radical, in the gas", "Loss of Et from SiEtₙH₄₋ₙ as a radical, in the gas"], "method": {"program": "Our DFT code, in Gaussian basis sets, with all electrons and scalar relativity (X2C).", "structures": "Shapes, conformers and spins were searched with the learned potential OrbMol-v2. The lowest few of each spin were then relaxed in PBE0-D3(BJ), which also gave the harmonic vibrations. That used x2c-TZVPPall on C and H, and the energies' basis on other atoms.", "energies": "Single points on those structures, each with a search for lower electronic states, in x2c-TZVPPall (quadruple zeta from K on) with added diffuse functions, and with no counterpoise correction. Open shells are unrestricted, and so is a singlet where that lowers it. Each species has the spin that is lowest in ωB97M-V, which is the main method. ωB97M(2) is a double hybrid.", "CCSD(T)": "On restricted Hartree–Fock orbitals, in x2c-TZVPPall, plus MP2's change on going to x2c-QZVPPall with added diffuse functions. Hf to Hg instead have cc-pwCVTZ-PP and cc-pwCVQZ-PP, with core potentials. The valence is correlated, with any shells just under it, and the rest is frozen. It isn't extrapolated to a complete basis.", "ωB97M-V in PySCF": "A repeat in a second code, PySCF, on the same structures, in def2-TZVPPD, which has core potentials beyond Kr and otherwise no relativity.", "thermal_terms": "An ideal gas at 1 bar, of rigid rotors with PBE0-D3(BJ)'s unscaled harmonic vibrations. The entropy of modes under about 100 cm⁻¹ is damped by Grimme's formula. Only one conformer counts, so entropies and free energies of floppy molecules are rough. All the methods share these terms, and the spin–orbit shift.", "charges_and_bond_orders": "Intrinsic charges and spin populations come from our DFT code's own form of intrinsic atomic orbitals, and bond orders are Wiberg–Mayer indices in similar orbitals.", "spin_orbit_coupling": "Only degenerate radicals' first-order lowering is counted, from their PBE0 orbitals, or for a free atom from our DFT code's built-in PBE atom."}, "check_against_measurements": "On 36 measured main-group bond enthalpies (nearly all to H, halogens or alkyls, and none of them to Ga or In), ωB97M-V is off by a mean of 10 kJ/mol (3.1%), and passes the marks that were set beforehand. Its changes between like molecules are 18% off, and 40 of the 40 clear ones have the right sign. The other methods' mean errors are PBE0-D3(BJ) 4.7% on 39, r²SCAN-D4 5.4% on 39, ωB97M(2) 3.3%, CCSD(T) 3.3% on 38. Cases that the two ωB97M functionals were probably fitted to don't count for those.", "check_of_the_search": "Of 139 random reactions that were searched again, with 2.5 times the effort and other random starts, 0 of 263 species and 2 of 32 saddles came out over 4 kJ/mol lower. The largest fall in a barrier was 41 kJ/mol (13%). The reaction enthalpies moved by a mean of 0.1 kJ/mol (0.04%). That leaves out 1 whose repeat hadn't ended.", "products_less_reactants": {"enthalpy_at_298_K_kJ_per_mol": {"ωB97M-V": 357.7, "PBE0-D3(BJ)": 338.1, "r²SCAN-D4": 320.1, "ωB97M(2)": 359.1, "CCSD(T)": 350.8, "ωB97M-V in PySCF": 357.8}, "agreement": "The 6 values agree on its sign. They span 39 kJ/mol, or 11% of ωB97M-V's.", "its_parts_kJ_per_mol": {"ωB97M-V electronic energy": 375.6, "spin–orbit shift": 0.0, "PBE0-D3(BJ) zero-point energy": -24.5, "heating to 298 K": 6.6}, "PBE0-D3(BJ)_entropy_at_298_K_J_per_mol_K": 175, "ωB97M-V_Gibbs_energy_at_1_bar_kJ_per_mol": {"298 K": 306, "500 K": 270, "700 K": 235}, "D3(BJ)_dispersion's_part_of_PBE0's_value_kJ_per_mol": 7.0}, "the_broken_bond_in_PBE0-D3(BJ)": {"ligand": "Et", "distances_Å": {"Si–C": 1.876}, "bond_order": 0.94, "relaxed_force_constant_N_per_m": 280, "ligand's_intrinsic_charge_e": -0.25, "ligand's_Bader_charge_e": -0.67, "electronic_energy_to_part_the_unrelaxed_fragments_kJ_per_mol": 392, "their_relaxation_afterwards_kJ_per_mol": {"the rest": -2, "the ligand": -35}}, "ceilings_on_the_rate": {"method": "A rough ceiling, as no path was searched: the equilibrium constant, times the rate at which the two products would rejoin if every collision of hard spheres 5 Å across did so, and at most kT/h. A barrier to rejoining, a change of spin or the need to line up makes the real rate lower, perhaps by powers of ten. It's the forward rate alone, in the high-pressure limit, so a small molecule at a reactor's pressure can be far slower, and a surface far faster. The rates aren't checked against measurements, and an error of 10 kJ/mol changes one 8-fold at 300 °C. The methods share their entropies, whose error can be tenfold too, and isn't in the spread.", "200 °C": {"log10_of_the_rate_per_s": {"ωB97M-V": -20.4, "PBE0-D3(BJ)": -18.2, "r²SCAN-D4": -16.2, "ωB97M(2)": -20.5, "CCSD(T)": -19.6}, "spread_across_methods_in_powers_of_ten": 4.3, "in_ωB97M-V": {"set_by": "the products' parting", "ΔH_kJ_per_mol": 358, "log10_of_the_prefactor_of_exp(−ΔH/RT)_per_s": 19.2}}, "300 °C": {"log10_of_the_rate_per_s": {"ωB97M-V": -13.5, "PBE0-D3(BJ)": -11.7, "r²SCAN-D4": -10.1, "ωB97M(2)": -13.6, "CCSD(T)": -12.9}, "spread_across_methods_in_powers_of_ten": 3.6, "in_ωB97M-V": {"set_by": "the products' parting", "ΔH_kJ_per_mol": 358, "log10_of_the_prefactor_of_exp(−ΔH/RT)_per_s": 19.1}}, "400 °C": {"log10_of_the_rate_per_s": {"ωB97M-V": -8.7, "PBE0-D3(BJ)": -7.2, "r²SCAN-D4": -5.8, "ωB97M(2)": -8.8, "CCSD(T)": -8.2}, "spread_across_methods_in_powers_of_ten": 3.0, "in_ωB97M-V": {"set_by": "the products' parting", "ΔH_kJ_per_mol": 358, "log10_of_the_prefactor_of_exp(−ΔH/RT)_per_s": 19.1}}}, "species": [{"species": "SiH3Et", "name": "ethylsilane", "formula": "C2H8Si", "spin": "singlet", "starts_relaxed": {"by the learned potential": 16, "by DFT, until clearly higher": 1}, "in_PBE0-D3(BJ)": {"bonds_to_the_centre": [{"ligand": "H", "count": 3, "distances_Å": {"Si–H": 1.488}, "bond_order": 0.96, "relaxed_force_constant_N_per_m": 279, "ligand's_intrinsic_charge_e": -0.12}, {"ligand": "Et", "count": 1, "distances_Å": {"Si–C": 1.876}, "bond_order": 0.94, "relaxed_force_constant_N_per_m": 280, "ligand's_intrinsic_charge_e": -0.25}], "angles_degrees": {"C–Si–H": [110, 111], "H–Si–H": [108]}, "centre's_charge_e": {"intrinsic": 0.64, "Bader": 2.71}, "dipole_moment_D": 0.91, "highest_filled_level_eV": -8.52, "orbital_gap_eV": 8.33, "zero_point_energy_kJ_per_mol": 235.7, "entropy_at_298_K_J_per_mol_K": 298, "strongest_harmonic_infrared_bands_[cm⁻¹,km/mol]": [[927, 214], [947, 87], [2207, 324], [3044, 42], [3115, 53]], "atoms_Å": "Si 0.000 0.000 0.000; H -0.022 -1.481 0.143; H -0.928 0.381 -1.100; H 1.374 0.415 -0.393; C -0.495 2.368 1.500; C -0.503 0.845 1.597; H 0.498 2.746 1.245; H -0.791 2.833 2.443; H -1.184 2.722 0.729; H -1.497 0.484 1.876; H 0.174 0.509 2.389"}}, {"species": "SiH3", "name": "silyl radical", "formula": "H3Si", "spin": "doublet", "⟨S²⟩_in_ωB97M-V": 0.751, "starts_relaxed": {"by the learned potential": 16, "by DFT, until clearly higher": 3}, "in_PBE0-D3(BJ)": {"bonds_to_the_centre": [{"ligand": "H", "count": 3, "distances_Å": {"Si–H": 1.485}, "bond_order": 0.98, "relaxed_force_constant_N_per_m": 282, "ligand's_intrinsic_charge_e": -0.1}], "angles_degrees": {"H–Si–H": [111]}, "centre's_charge_e": {"intrinsic": 0.3, "Bader": 2.0}, "centre's_intrinsic_spin_population": 1.01, "dipole_moment_D": 0.01, "highest_filled_level_eV": -6.4, "orbital_gap_eV": 3.84, "zero_point_energy_kJ_per_mol": 55.4, "entropy_at_298_K_J_per_mol_K": 217, "strongest_harmonic_infrared_bands_[cm⁻¹,km/mol]": [[746, 54], [925, 114], [2195, 7], [2235, 209]], "atoms_Å": "Si 0.000 0.000 0.000; H 1.078 -0.775 -0.666; H 0.330 1.447 0.047; H -0.283 -0.531 1.358"}}, {"species": "Et", "name": "ethyl radical", "formula": "C2H5", "smiles": "[CH2]C", "spin": "doublet", "⟨S²⟩_in_ωB97M-V": 0.753}], "run_times": ["search over shapes, conformers and spins, with the learned potential OrbMol-v2, 3 runs (4 to 11 atoms): 11 to 23 s each on 4 vCPUs (AMD EPYC, Intel Xeon).", "PBE0-D3(BJ) relaxations and vibrations, in our DFT code, 3 runs (4 to 11 atoms): 10 to 20 s each on 4 vCPUs (AMD EPYC).", "single points in four functionals, with PBE0's charges and bond orders, in our DFT code, 3 runs (4 to 11 atoms): 11 to 21 s each on 4 vCPUs (AMD EPYC).", "CCSD(T) in a triple-zeta basis, and MP2 in a quadruple-zeta one, in our DFT code (11 atoms): 12 s on 8 vCPUs (AMD EPYC).", "CCSD(T) in a triple-zeta basis, and MP2 in a quadruple-zeta one, in our DFT code, 2 runs (4 to 7 atoms): 4 to 9 s each on 4 vCPUs (AMD EPYC).", "PBE0-D3(BJ) single points of the two unrelaxed fragments, in our DFT code (4 atoms): 4 s on 4 vCPUs (AMD EPYC)."]}